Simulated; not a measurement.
{"formula": "Ba2Pd6SnB", "space_group": "R-3m", "property": "orbital make-up of the electronic states", "method": {"name": "r²SCAN, with Löwdin's projections of the states", "program": "our DFT code", "known_error": "In our tests on 61 crystals, our DFT code and VASP agreed within 0.05 eV on a centre and 1 point on a share nine times in ten, but another choice of orbitals often changes a share by 10 to 60% of itself, and typically moves a centre by 0.1 eV, or by 0.3 for an early metal's d and 0.7 for a metal's p."}, "notes": ["Our DFT code projects the states on free atoms' orbitals, made orthogonal by Löwdin's method, and our own script averages over energy, so counts and shares are approximate.", "A shell's centre is the mean energy of the middle 80% of its filled states, over all its element's atoms, and its marks are the means around their 10% and 90% points. Its count includes its share of the bonds, so a formally empty shell has one too.", "Energies are from the Fermi level, and states are counted down to −12 eV, or −17 for Ba 5p, Sn 5s, Sn 5p and B 2p. A shell may have gaps between its marks, so its centre is a mean and needn't be a level. Weight in a distant band can pull a mark far out, and the centre too.", "Densities of states are of both spins, and are converged to about 5%, except beside narrow peaks and in dips. Those at the Fermi level are averaged over about 0.1 eV, so beside a steep edge they take in its tail.", "The rest of the states lies in shells that aren't named, such as most elements' outer s, or in no orbital, as between the atoms. Most metals' empty p shells aren't projected on, so their neighbours' counts and shares take in part of that weight.", "The empty d shell of Ba is projected on for the shares, and not for the counts.", "The d shell of Ba is wide enough to take in part of the neighbours' states, so its weight at the Fermi level can be too high.", "These states are calculated without spin–orbit coupling, which would split Ba 5p and Sn 5p."], "values": {"filled_shells": {"Ba 5p": {"electrons_per_atom": 6.0, "centre_eV": -13.46, "lower_mark_eV": -13.7, "upper_mark_eV": -12.5}, "Pd 4d": {"electrons_per_atom": 9.4, "centre_eV": -2.97, "lower_mark_eV": -4.6, "upper_mark_eV": -1.7}, "Sn 5s": {"electrons_per_atom": 1.5, "centre_eV": -7.89, "lower_mark_eV": -8.8, "upper_mark_eV": -3.6}, "Sn 5p": {"electrons_per_atom": 3.1, "centre_eV": -2.75, "lower_mark_eV": -5.4, "upper_mark_eV": -0.4}, "B 2p": {"electrons_per_atom": 2.5, "centre_eV": -4.06, "lower_mark_eV": -5.8, "upper_mark_eV": -0.4}}, "states_at_the_fermi_level_per_eV_per_atom": 0.56, "mean_states_per_eV_per_atom_in_ranges_from_the_fermi_level": {"−1.5 to 0 eV": 0.36, "−0.3 to 0 eV": 0.49, "0 to 0.3 eV": 0.49, "0 to 1.5 eV": 0.38}, "shares_at_the_fermi_level_percent": {"Pd 4d": 34, "Sn 5p": 19, "Ba 5d": 18, "B 2p": 10, "Sn 5s": 1, "the rest": 18}, "states_at_the_fermi_level_per_eV_per_atom_of_its_element": {"Ba 5d": 0.5, "Pd 4d": 0.32, "Sn 5s": 0.031, "Sn 5p": 1.08, "B 2p": 0.57}}, "structure": {"cell": {"a": 6.068, "c": 19.337}, "sites": [["Ba", "6c", 0, 0, 0.2758], ["Pd", "18h", 0.1577, 0.8423, 0.1116], ["Sn", "3a", 0, 0, 0], ["B", "3b", 0, 0, 0.5]], "relaxed_in": "r²SCAN", "starting_structure": "a calculated one from the Alexandria database"}, "ground_state": {"method": "r²SCAN", "program": "our DFT code", "energy_above_hull_meV_per_atom": 38, "magnetic_order": "none"}, "notes_on_the_results": {"notes": ["Within 1.5 eV of the Fermi level the density of states, per eV and atom and averaged over about 0.1 eV, is highest (1.03) at the lower end of that range. Within 1.5 eV of the Fermi level it is lowest (0.15) at −1.05 eV."]}, "run_times": {"this_property": ["Our DFT code, r²SCAN single point with density of states, 2 runs (10 atoms, 7×7×7 k-mesh, 13×13×13 k-mesh for the density of states): 27 to 29 s each on 16 vCPUs (AMD EPYC).", "Of these, the runs added for the analysis of the shells (methods run: r²SCAN) used 7.7 vCPU-minutes.", "Of these, the runs added for the analysis of the Fermi level (methods run: r²SCAN) used 7.2 vCPU-minutes.", "A calculation may also rest on runs that weren't added for it."]}}